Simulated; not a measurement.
{"formula": "LaY3Mo4O14", "space_group": "P-1", "property": "band gap and magnetic moments under pressure", "method": {"name": "r²SCAN+U (U = 2.7 eV on Mo), from cells of slightly less and more volume with the shape and atoms relaxed, at 0 K", "program": "dft", "known_error": "In our tests of r²SCAN on nine mostly stiff crystals without moments, the gap's dE/d ln V was on average 1.0 eV from the measured one and its dE/dP 7 meV per GPa, though a soft crystal's error per GPa can be many times that, and those tests say nothing of a magnet's slopes."}, "notes": ["The remaining notes are on the crystal's structure and ground state.", "The gap in r²SCAN+U may be too narrow, but a U on Mo or W can also open a gap in a crystal that is really a metal.", "r²SCAN+U can choose the wrong magnetic order, or give one to a crystal that really has none.", "With a U, an order of the d orbitals can distort a crystal far more than it really does."], "structure": {"cell": {"a": 7.306, "b": 7.318, "c": 7.346, "alpha": 60.28, "beta": 60.43, "gamma": 60.16}, "sites": [["La", "1a", 0, 0, 0], ["Y", "1b", 0, 0, 0.5], ["Y", "1f", 0.5, 0, 0.5], ["Y", "1g", 0, 0.5, 0.5], ["Mo", "1c", 0, 0.5, 0], ["Mo", "1d", 0.5, 0, 0], ["Mo", "1e", 0.5, 0.5, 0], ["Mo", "1h", 0.5, 0.5, 0.5], ["O", "2i", 0.1306, 0.1297, 0.611], ["O", "2i", 0.1591, 0.1706, 0.0891], ["O", "2i", 0.1662, 0.5694, 0.1029], ["O", "2i", 0.1668, 0.5897, 0.6592], ["O", "2i", 0.4082, 0.8414, 0.3282], ["O", "2i", 0.4191, 0.8317, 0.9139], ["O", "2i", 0.4253, 0.3999, 0.3411]], "relaxed_in": "r²SCAN+U (U = 2.7 eV on Mo)", "starting_structure": "a guess, made by putting other elements into another crystal's structure, and relaxing or resizing it with learned potentials"}, "values": {"gap_slope_with_pressure_meV_per_GPa": -9.2, "gap_slope_with_log_volume_eV": 1.77, "least_direct_gap_slope_with_log_volume_eV": 1.29, "log_moment_slope_with_log_volume": 0.16, "hydrostatic_bulk_modulus_GPa": 192}, "ground_state": {"method": "r²SCAN+U", "program": "dft", "energy_above_hull_meV_per_atom": 2, "band_gap_eV": 0.71, "magnetic_order": "ferromagnetic"}, "notes_on_the_results": {"notes": ["With 2% less and more volume (steps of 0.02 in ln V), and the shape and atoms relaxed, in the same magnetic order, the pressure changes by +4.00 and −3.68 GPa, which is a bulk modulus of 192 GPa. Each 1% of volume changes a by 0.34%, b by 0.31% and c by 0.35%, and the angles too.", "The r²SCAN+U gap changes by −36 meV when squeezed and by +35 meV when stretched, so dE/d ln V is 1.77 eV and dE/dP is −9.2 meV per GPa.", "The least direct gap changes by −26 meV when squeezed and by +26 meV when stretched, so its dE/d ln V is 1.29 eV and its dE/dP is −6.7 meV per GPa.", "The integral of the spin density's size, which is 0.38 μB per atom, changes by −0.30% when squeezed and by +0.32% when stretched, so d ln m/d ln V is 0.16. The net moment doesn't change.", "The remaining notes are on the crystal's structure and ground state.", "The crystal's relaxation began in space group R-3m with 22 atoms in the primitive cell, and didn't keep that symmetry.", "The gap depends on the magnetic order: on the k-points of the final runs in r²SCAN+U, an order with opposed spins at +9.6 meV per Mo has a gap about 0.4 eV wider than the given order's."]}, "run_times": {"this_property": ["r²SCAN+U relaxation in a fixed cell, 11 runs (22 atoms, 5×5×5 k-mesh, spin-polarised): from 35 s (1 step) to 2.4 min (6 steps) on 16 vCPUs (AMD EPYC), summing to 17 min.", "r²SCAN+U single point with band energies, 3 runs (22 atoms, 5×5×5 k-mesh, bands at 40 k-points, spin-polarised): 36 to 42 s each on 16 vCPUs (AMD EPYC), summing to 1.9 min.", "Together these used 5.1 vCPU-hours."]}}